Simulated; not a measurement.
{"formula": "Nb3VSe6", "space_group": "P6_322", "property": "magnetic ground state among collinear orders", "method": {"name": "r²SCAN", "program": "dft", "known_error": "On metals of V to Ni other than oxides and halides in our tests, it told rightly whether a magnet has a net moment or is an antiferromagnet in 82 of 96, made strong magnets' net moments 14% too large on average, and gave moments to 13 of 22 that have no magnetic order. Its competing phases and elements may have used one too. Put on one zero, their energies agreed within 0.13 meV per atom in nine of ten, but about one magnetic run in fifty ended in another state."}, "notes": ["The moments are spins alone, and a site's is that within a sphere whose radius is about 0.4 of its atom's shortest bond.", "A label such as Nb2 counts that element's sites, in the structure's order.", "The polarisation is averaged over about 0.1 eV.", "Moments that are too large can reverse the polarisation's sign, as they do in iron.", "In our tests r²SCAN made most magnetic metals' net moments too large, a few by over half. A weak moment can be several times too large, and even a large one may not be real.", "Without a U, r²SCAN can turn an insulating sulfide or selenide with moments into a metal, as r²SCAN did GaV₄S₈ in our tests, though most such metals had no gap in HSE06 either."], "caution": "Some of these results are doubtful; see the notes after them.", "structure": {"cell": {"a": 6.056, "c": 12.797}, "sites": [["Nb", "2a", 0, 0, 0], ["Nb", "4f", "1/3", "2/3", 0.5001], ["V", "2c", "1/3", "2/3", 0.25], ["Se", "12i", 0.002, 0.3327, 0.8706]], "relaxed_in": "r²SCAN", "starting_structure": "a calculated one from the Materials Project"}, "values": {"magnetic_order": "ferromagnetic", "kind_of_order_is_decided_in_this_method": false, "net_moment_μB_per_formula_unit": 2.03, "magnetisation_T": 0.12, "site_moments_μB": {"Nb2": -0.06, "V": 1.97}, "spin_polarisation_at_fermi_level_percent": 66, "list_of_orders": [{"order": "parallel spins", "energy_meV_per_magnetic_atom": 0}, {"order": "spins opposed in none of the V–V pairs at 6.06 Å and half at 7.29 Å", "energy_meV_per_magnetic_atom": 0.9}, {"order": "spins opposed in 2/3 of the V–V pairs at 6.06 Å and 1/3 at 7.29 Å", "energy_meV_per_magnetic_atom": 2.0}, {"order": "spins opposed in 2/3 of the V–V pairs at 6.06 Å and half at 7.29 Å", "energy_meV_per_magnetic_atom": 2.1}]}, "ground_state": {"method": "r²SCAN", "program": "dft", "energy_above_hull_meV_per_atom": 0}, "notes_on_the_results": {"notes": ["By their coarse meshes of k-points, the list's energies can be several meV off.", "The magnetic order is undecided, since the lowest states are too close to rank with confidence. One of them has opposed spins and no net moment, and the values are for another.", "This is the lowest state found from seven collinear starts. The list's distances and energies, per V, are from rougher runs with fewer k-points, on the structure relaxed from parallel spins. With the full k-points, and relaxed only where that promised a gain, the best other state lies 1.4 meV per V higher. The list leaves out further states, from +2.8 up."]}}